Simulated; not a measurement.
{"film": "hydrogenated amorphous silicon, with 10% H", "guest": "Be", "charge": "0", "method": "Plane-wave PAW DFT in our DFT code, at Γ, in fixed periodic cells with one added atom of the guest. Many starts were proposed by a learned potential, and r²SCAN found every structure here, with a cutoff of 330 eV, coarse grids and a held total spin. Energies are single points at those structures, with a free spin and the program's search for lower electronic states, in r²SCAN, r²SCAN+rVV10 and PBEsol at 570 eV, and in HSE06 and DD-PBE0 at 510 eV. (The cutoffs are smooth, and the program's warnings quote their upper ends, 10% higher.) Another method may prefer another site, spin or path than r²SCAN's. DD-PBE0 is PBE0 with 1/ε∞ of exact exchange, here 0.09. A full shell with a wide gap was tested for a magnetic state only in r²SCAN. There is no spin–orbit coupling, and no thermal or zero-point term. A cell's highest filled and lowest empty Kohn–Sham levels are given where they lie at the guest, shifted for its images, which can put them outside the gap.", "cells": "The film is modelled by 6 periodic cells, with no surface, which were chosen from 20 for a low energy, a wide gap and few dangling bonds. First learned NEP potentials quenched them from the melt at a median rate of about 20 K/ps and a chosen density, with springs against gas molecules, and the learned PET-MAD-S 1.6 annealed those. r²SCAN, in an earlier build of our DFT code, then aged each by keeping whichever of over 100 local disturbances lowered it, and r²SCAN+rVV10 relaxed it to zero stress. This record uses 3 of them.", "check_against_measurements": "This has only loose comparisons, with trap-limited diffusion in amorphous silicon without hydrogen. r²SCAN's barriers of Cu⁺, Ag⁺ and Li⁺ are 9%, 27% and 41% under those, and neutral Au's is 29% over. In the method's main check, which it missed, singly charged ions' barriers in SiO₂ and As₂Se₃ were about a quarter too low.", "known_errors": "Cells' barriers scatter by a median 21% of their mean. A missed chain leaves a barrier too high, and a missed site too low. Searched twice as hard from another seed, 11 barriers under 2.8 eV moved by a mean of 7% (37% at worst). Higher ones are usually too high: 11 moved by a mean of 12% (39% at worst), mostly downwards. The RPA, at r²SCAN's structures, differed from 113 full shells' barriers by a mean of 4%, and VASP's r²SCAN from 14 barriers by 1%. In cells four times as large, 9 barriers at charge +1 moved by a mean of 1.4%, and 3 other saddles weren't found again. Real films have rarer and deeper traps, and other defects, than a few small cells do.", "film_alone": {"atoms_in_a_cell": {"H": 12, "Si": 108}, "density_g_per_cm3": 2.16, "r²SCAN_permittivity_at_Γ_as_a_median_of_three_cells": {"static": 11.52, "optical": 11.04}, "gap_at_Γ_eV": {"r²SCAN": 1.27, "r²SCAN+rVV10": 1.26, "PBEsol": 1.04, "HSE06": 1.65, "DD-PBE0": 1.51}}, "definitions": "A cell's barrier is the highest top on the lowest chain of hops found that takes the guest from its lowest site to a site at least 10 Å away, and counts from the lowest site. The search, in r²SCAN, pulled the guest from the low sites in many directions, ran elastic bands between some of them, converged the saddles that mattered, and relaxed to both sides of each. The other methods were run only at the first site and r²SCAN's one or two highest tops, so they can miss their own highest. It's that atom's own barrier, with no field and no other defect. The charge is the whole cell's, and the barrier has no correction for its images. The film's strain energy is that of its atoms as they stand, with the guest taken away, over the untouched film. Its lasting change compares the last site with the first, each emptied and relaxed. Two of the film's atoms count as bonded up to 0.33 Å over their covalent radii's sum, unless both are Si, Ge, B or P and they share two or more N, O or C neighbours. A bond is listed as broken or made only if their distance also changes by over 0.5 Å, and a metal's contacts with metals, Si or Ge aren't listed.", "this_charge's_mean_energy_over_the_stablest_at_mid-gap_eV": {"r²SCAN": 0.0, "HSE06": 0.0}, "methods_spread_percent_of_r²SCAN's": 20, "methods_agree_on_the_cells'_order": true, "rates": {"about": "log₁₀ of the rate a second of such a move, from each method's mean barrier, with an assumed prefactor of 10¹³ a second, no field, and the film and the charge unchanged. An error of 0.2 eV is 1.5 powers of ten at 400 °C.", "100 °C": {"r²SCAN": -9.4, "r²SCAN+rVV10": -9.3, "PBEsol": -5.2, "HSE06": -9.7, "DD-PBE0": -7.8, "r²SCAN's_slowest_and_fastest_cells": [-15.0, -6.3]}, "400 °C": {"r²SCAN": 0.6, "r²SCAN+rVV10": 0.6, "PBEsol": 2.9, "HSE06": 0.4, "DD-PBE0": 1.5, "r²SCAN's_slowest_and_fastest_cells": [-2.5, 2.3]}}, "by_cell": {"cell 1": {"search": "90 pulls and 13 bands met 86 sites and 1 converged saddles, in 8,436 force calls, of which the last 4,701 gained little or nothing.", "r²SCAN": {"lowest_site": {"film's_bonds_changed": {"broken": {"Si–Si": 1}}, "neighbours_Å": "Si 2.15, Si 2.18, Si 2.33, Si 2.40", "cell's_moment_μB": 0, "film's_strain_energy_eV": 1.6, "atoms_within_3.6_Å_of_the_guest_xyz": "Si 0.45 2.06 0.41; Si 1.20 -1.71 0.65; Si -1.51 -0.29 -1.75; Si -1.61 -1.78 -0.04; Si 1.97 -1.48 -1.61; Si 0.24 -0.98 -3.13; Si -0.79 2.45 2.29; Si -2.62 -1.29 2.04; Si -0.14 -3.57 0.21"}, "highest_top": {"distance_from_the_lowest_site_Å": 6.8, "film's_bonds_changed_since_then": {"broken": {"Si–Si": 1}, "made": {"Si–Si": 1}}, "neighbours_Å": "Si 2.13, Si 2.13, Si 2.37", "cell's_moment_μB": 0, "film's_strain_energy_eV": 1.26, "atoms_within_3.6_Å_of_the_guest_xyz": "Si 0.76 1.59 1.19; Si -0.95 -1.00 -1.62; Si -1.57 1.77 0.15; Si 1.11 -0.41 2.47; Si -2.23 -1.68 0.19; Si 1.10 -1.97 -1.74; Si -0.90 -1.63 2.27; Si 2.49 1.71 -0.41; Si 2.45 -0.02 -2.05; Si -1.22 2.03 -2.34; Si -3.38 0.33 0.66"}, "hops": [{"top_eV": 0.46, "top_is": "the highest point of a pull or a band, as no saddle converged", "neighbours_at_the_top_Å": "Si 2.22, Si 2.47, Si 2.49, Si 2.57", "next_site_eV": 0.1, "neighbours_there_Å": "Si 2.14, Si 2.20, Si 2.29, Si 2.33, Si 2.48", "guest_moves_Å": 2.4, "film's_largest_move_Å": 1.0}, {"top_eV": 1.42, "top_is": "the highest point of a pull or a band, as no saddle converged", "neighbours_at_the_top_Å": "Si 2.19, Si 2.20, Si 2.60", "next_site_eV": 0.56, "neighbours_there_Å": "Si 2.16, Si 2.18, Si 2.37, Si 2.41, Si 2.45", "guest_moves_Å": 3.1, "film's_largest_move_Å": 0.9, "lesser_sites_passed": 1}, {"top_eV": 2.07, "top_is": "the highest point of a pull or a band, as no saddle converged", "neighbours_at_the_top_Å": "Si 2.13, Si 2.13, Si 2.37", "next_site_eV": 1.32, "neighbours_there_Å": "Si 2.18, Si 2.23, Si 2.33, Si 2.34", "guest_moves_Å": 3.4, "film's_largest_move_Å": 0.7}, {"top_eV": 1.94, "neighbours_at_the_top_Å": "Si 2.38, Si 2.54, Si 2.61", "next_site_eV": 0.76, "neighbours_there_Å": "Si 2.11, Si 2.14, Si 2.15, Si 2.22, Si 2.30", "guest_moves_Å": 3.0, "film's_largest_move_Å": 0.5}, {"top_eV": 1.71, "top_is": "the highest point of a pull or a band, as no saddle converged", "neighbours_at_the_top_Å": "Si 2.11, Si 2.21, Si 2.23, Si 2.47", "next_site_eV": 1.07, "neighbours_there_Å": "Si 2.12, Si 2.19, Si 2.33, Si 2.43, Si 2.44, Si 2.64", "guest_moves_Å": 2.9, "film's_largest_move_Å": 0.5}, {"top_eV": 1.89, "top_is": "the highest point of a pull or a band, as no saddle converged", "neighbours_at_the_top_Å": "Si 2.18, Si 2.22, Si 2.34, Si 2.37, Si 2.63", "next_site_eV": 1.54, "neighbours_there_Å": "Si 2.18, Si 2.19, Si 2.41, Si 2.49, Si 2.57", "guest_moves_Å": 1.4, "film's_largest_move_Å": 0.6}], "film's_bonds_changed_at_the_end": {"broken": {"Si–Si": 1}, "made": {"Si–Si": 1}}, "lasting_change_in_the_film_eV": 0.0}}, "cell 2": {"search": "104 pulls and 13 bands met 89 sites and 1 converged saddles, in 8,460 force calls, of which the last 4,260 gained little or nothing.", "r²SCAN": {"lowest_site": {"film's_bonds_changed": {"broken": {"Si–Si": 1}}, "neighbours_Å": "Si 2.26, Si 2.27, Si 2.27, Si 2.31, Si 2.33, Si 2.33", "cell's_moment_μB": 0, "film's_strain_energy_eV": 1.4, "atoms_within_3.6_Å_of_the_guest_xyz": "Si -0.66 1.94 -0.95; Si -1.15 -1.67 -1.02; Si 2.23 -0.25 -0.39; Si 0.74 0.39 -2.15; Si -1.83 0.98 1.07; Si 1.25 -0.70 1.84; Si -0.38 0.59 2.93; Si -3.05 -0.41 -0.41; Si 0.21 -3.44 -0.29; Si 0.30 -2.85 1.97; Si -0.58 -1.22 -3.24; Si -2.65 1.38 -2.01"}, "highest_top": {"distance_from_the_lowest_site_Å": 10.3, "film's_bonds_changed_since_then": {"made": {"Si–Si": 1}}, "neighbours_Å": "Si 2.26, Si 2.27, Si 2.33, Si 2.34, Si 2.35, Si 2.47", "cell's_moment_μB": 0.0, "guest's_Hirshfeld_moment_μB": 0.1, "film's_strain_energy_eV": 0.54, "atoms_within_3.6_Å_of_the_guest_xyz": "Si 1.56 -1.44 -0.76; Si -1.45 1.51 0.89; Si -0.78 -1.84 -1.21; Si 0.69 2.22 0.25; Si 1.65 0.79 -1.47; Si -2.43 -0.25 -0.38; Si 2.34 -1.40 1.56; Si 0.01 0.91 -3.16"}, "hops": [{"top_eV": 1.07, "top_is": "the highest point of a pull or a band, as no saddle converged", "neighbours_at_the_top_Å": "Si 2.15, Si 2.28, Si 2.33", "next_site_eV": 0.35, "neighbours_there_Å": "Si 2.17, Si 2.23, Si 2.34, Si 2.40, Si 2.57", "guest_moves_Å": 5.5, "film's_largest_move_Å": 1.3, "lesser_sites_passed": 1}, {"top_eV": 0.83, "top_is": "the highest point of a pull or a band, as no saddle converged", "neighbours_at_the_top_Å": "H 1.54, Si 2.10, Si 2.19, Si 2.65, Si 2.67", "next_site_eV": 0.06, "neighbours_there_Å": "H 1.59, Si 2.14, Si 2.23, Si 2.32, Si 2.38", "guest_moves_Å": 2.6, "film's_largest_move_Å": 0.3}, {"top_eV": 0.67, "top_is": "the highest point of a pull or a band, as no saddle converged", "neighbours_at_the_top_Å": "Si 2.16, Si 2.16, Si 2.20, Si 2.50", "next_site_eV": 0.1, "neighbours_there_Å": "Si 2.12, Si 2.27, Si 2.31, Si 2.58", "guest_moves_Å": 2.0, "film's_largest_move_Å": 0.8}, {"top_eV": 1.49, "top_is": "the highest point of a pull or a band, as no saddle converged", "neighbours_at_the_top_Å": "Si 2.26, Si 2.27, Si 2.33, Si 2.34, Si 2.35, Si 2.47", "next_site_eV": 0.64, "neighbours_there_Å": "Si 2.25, Si 2.26, Si 2.35, Si 2.40, Si 2.61", "guest_moves_Å": 3.8, "film's_largest_move_Å": 1.2}], "film's_bonds_changed_at_the_end": {"broken": {"Si–Si": 1}, "made": {"Si–Si": 2}}, "lasting_change_in_the_film_eV": 0.0}}, "cell 3": {"search": "259 pulls and 26 bands met 149 sites and 4 converged saddles, in 18,513 force calls, of which the last 3,955 gained little or nothing.", "r²SCAN": {"lowest_site": {"film's_bonds_changed": {"broken": {"Si–H": 2, "Si–Si": 4}, "made": {"Si–H": 1, "Si–Si": 5}}, "neighbours_Å": "H 1.36, H 1.48, Si 2.21", "cell's_moment_μB": 0, "film's_strain_energy_eV": 2.44, "atoms_within_3.6_Å_of_the_guest_xyz": "H -1.08 -0.80 -0.21; H 0.12 0.70 1.30; H -1.00 1.85 -0.37; Si 1.95 0.30 -1.00; H -2.25 -0.04 1.99; Si 0.34 1.56 2.71; Si -2.27 1.95 -1.19; H -0.43 -2.04 -2.59; H -2.65 -1.88 1.44"}, "highest_top": {"distance_from_the_lowest_site_Å": 6.6, "film's_bonds_changed_since_then": {"broken": {"Si–H": 1, "Si–Si": 3}, "made": {"Si–H": 2, "Si–Si": 2}}, "neighbours_Å": "Si 2.26, Si 2.39, Si 2.49, Si 2.65", "cell's_moment_μB": 0, "film's_strain_energy_eV": 0.57, "atoms_within_3.6_Å_of_the_guest_xyz": "Si -1.18 1.18 -1.53; Si 0.03 1.54 1.82; Si -0.99 -1.10 -2.00; Si 1.17 1.69 -1.68; Si -0.79 -2.69 -0.18; Si 0.27 -2.13 1.84; H 2.79 0.25 0.52; Si -0.84 -0.35 2.89; Si -2.87 1.21 0.15; Si 2.63 1.70 0.20; Si 2.26 -0.35 -2.33; Si -2.96 -0.40 1.85; Si 2.48 -2.32 1.18"}, "hops": [{"top_eV": 0.97, "top_is": "the highest point of a pull or a band, as no saddle converged", "neighbours_at_the_top_Å": "H 1.36, H 1.40, H 1.50, H 1.62", "next_site_eV": 0.4, "neighbours_there_Å": "H 1.36, H 1.45, H 1.69, Si 2.23", "guest_moves_Å": 4.2, "film's_largest_move_Å": 3.6, "lesser_sites_passed": 3}, {"top_eV": 1.37, "top_is": "the highest point of a pull or a band, as no saddle converged", "next_site_eV": 0.4, "neighbours_there_Å": "H 1.37, Si 2.35, Si 2.35", "guest_moves_Å": 3.8, "film's_largest_move_Å": 2.8, "lesser_sites_passed": 1}, {"top_eV": 1.26, "neighbours_at_the_top_Å": "H 1.41, Si 2.31, Si 2.45, Si 2.54", "next_site_eV": 0.28, "neighbours_there_Å": "Si 2.28, Si 2.29", "guest_moves_Å": 3.5, "film's_largest_move_Å": 2.3, "lesser_sites_passed": 3}, {"top_eV": 1.02, "top_is": "the highest point of a pull or a band, as no saddle converged", "neighbours_at_the_top_Å": "H 1.58, Si 2.24, Si 2.50", "next_site_eV": 0.39, "neighbours_there_Å": "H 1.53, H 1.55, Si 2.22, Si 2.33", "guest_moves_Å": 2.8, "film's_largest_move_Å": 1.2}, {"top_eV": 1.4, "top_is": "the highest point of a pull or a band, as no saddle converged", "neighbours_at_the_top_Å": "Si 2.17, Si 2.23, Si 2.25, Si 2.29", "next_site_eV": 0.42, "neighbours_there_Å": "Si 2.31, Si 2.35, Si 2.36, Si 2.41, Si 2.58, Si 2.62", "guest_moves_Å": 4.7, "film's_largest_move_Å": 1.1, "lesser_sites_passed": 4}, {"neighbours_at_the_top_Å": "Si 2.26, Si 2.39, Si 2.49, Si 2.65", "next_site_eV": 1.13, "neighbours_there_Å": "Si 2.10, Si 2.24, Si 2.28, Si 2.36, Si 2.38, Si 2.43", "guest_moves_Å": 4.8, "film's_largest_move_Å": 1.1, "lesser_sites_passed": 4}], "film's_bonds_changed_at_the_end": {"broken": {"Si–H": 1, "Si–Si": 3}, "made": {"Si–H": 2, "Si–Si": 2}}, "lasting_change_in_the_film_eV": 0.6}}}, "doubts": ["Some of these results are doubtful; see the notes after them."], "notes_on_the_results": {"doubts": ["The highest top in cell 1 is the highest point of a pull or a band, as no saddle converged, so it's rough, and more often too high than too low.", "At the lowest site in cell 2, in r²SCAN, r²SCAN+rVV10 and PBEsol, an electron lies in the film, away from the guest.", "At the highest top in cell 2, in r²SCAN and r²SCAN+rVV10, an electron lies in the film, away from the guest.", "At the highest top in cell 2, the program questions the state or energy in DD-PBE0 (gap_may_close).", "The highest top in cell 2 is the highest point of a pull or a band, as no saddle converged, so it's rough, and more often too high than too low.", "In cell 3 the guest leaves the film damaged, so a lower way probably exists, which may be a collective one."]}, "run_times": ["further relaxations at one charge, in r²SCAN at the searches' cutoff, in our DFT code, 3 runs (121 atoms): 125 to 143 s each on one H100.", "a stretch of the search for hops, in r²SCAN at the searches' cutoff, in our DFT code, 4 runs (121 atoms): 602 to 1,353 s each on one H100.", "bands that could complete a lower chain, in r²SCAN at the searches' cutoff, in our DFT code, 3 runs (121 atoms): 33 to 39 s each on one H100.", "single points in r²SCAN, with the search for lower states, in our DFT code, 10 runs (120 to 121 atoms): 258 to 985 s each on 8 vCPUs (AMD EPYC 9755).", "single points in r²SCAN, then r²SCAN+rVV10, then PBEsol, with the search for lower states, in our DFT code, 8 runs (121 atoms): 191 to 924 s each on 8 vCPUs (AMD EPYC 9755).", "single points in HSE06, then DD-PBE0, with the search for lower states, in our DFT code, 8 runs (121 atoms): 27 to 58 s each on one H100.", "relaxations of the film with the guest taken out, in r²SCAN at the searches' cutoff, in our DFT code, 3 runs (120 atoms): 1,726 to 2,709 s each on 4 vCPUs (AMD EPYC 9755)."]}